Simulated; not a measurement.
{"material": "amorphous SiO₂/largely crystalline HfO₂ with an oxide layer of 50% Ge and 50% Pm", "family": "dipole layers between amorphous silica and largely crystalline hafnia", "design": {"dopant": "Pm", "codopant": "Ge", "share": 50}, "added_cations_1e14_per_cm2": {"Ge": 3.63, "Pm": 3.63}, "method": "Learned potentials made this structure. NEP89 quenched the two films, and PET-MAD relaxed them, and then, with every mass set to 25 u, melted the middle of the stack at 5000 K, held it at 3200 K for 4.5 ps, cooled it to 1400 K in 9 ps and then to 100 K, and relaxed it. r²SCAN in our DFT code at 500 eV (PAW, Γ point, dipole correction) then relaxed it for up to 12 steps, towards 0.12 eV/Å. Atoms tagged 0 stayed where the potentials put them, and those tagged 2 moved as one body. The undoped stacks' and crystalline oxides' values were calculated beforehand in our DFT code, with the same PAW files. A threshold shift is the vacuum step of a blank, which is the same stack with a layer of HfO₂, less this stack's. The learned potential is poor for open 4f shells, so it melted La in place of Pm, and only the DFT relaxation tells the two apart. There Pm is trivalent, with its 4f electrons held in the core, so their levels are left out of the gap.", "check_against_measurements": "This method missed its check: for six elements, differences between mean shifts were 0.32 V off, where 0.25 was allowed and predicting no change gives 0.44. That supports a large change's direction, and not its size. The other quantities are unchecked. No measured shift was compared for Ge. No measured shift was compared for Pm.", "limits": "There is no silicon channel, gate metal or fixed charge, and the layer was put at the interface by hand. The potentials have no explicit long-range electrostatics. PET-MAD's energies favour large dipoles more than r²SCAN's do, so it probably exaggerates differences between layers. The slab's free faces can set its gap. The melt's height is fixed by an assumed volume for each oxide, which the added thickness mostly repeats.", "note": "This is one small glass. Its step scatters from glass to glass by 0.6 to 1.2 V, depending on the layer, so only the mean of many is a prediction. A state's shares are as our DFT code divides it among the atoms, and another division would give other shares.", "caution": "Some of these results are doubtful; see the notes after them.", "zero_of_the_shifts": "The blank only adds HfO₂ to HfO₂, which should shift nothing, yet its vacuum step lies 0.26 ± 0.05 V from that of the stack with no layer, for an unknown cause. So the zero of these shifts is unsure by about that much, and those from the blank were mostly more negative than the measured ones. This layer's mean shift is negative from the blank and positive from the stack with no layer, so the calculation doesn't show which way it moves a threshold.", "threshold_shift_of_all_cells_V": {"mean": -0.233, "standard_error": 0.072, "cells": 126, "mean_from_the_stack_with_no_layer": 0.036}, "r2SCAN": {"vacuum_step_hafnia_less_silica_eV": -0.889, "slab_gap_eV": 3.736, "highest_filled_state_shares": {"Si": 0.0, "O": 0.95, "Hf": 0.05, "Ge": 0.0, "Pm": 0.0}, "lowest_empty_state_shares": {"Si": 0.03, "O": 0.58, "Hf": 0.08, "Ge": 0.11, "Pm": 0.2}, "threshold_shift_V": -1.193, "largest_force_left_eV_per_angstrom": 0.089, "dopants": {"Ge": {"effective_coordination_number": 3.94, "oxygen_bond_angstrom": 1.76, "share_of_its_oxygens_on_Si": 0.27, "share_of_its_oxygens_on_Hf": 0.53}, "Pm": {"effective_coordination_number": 4.26, "oxygen_bond_angstrom": 2.291, "share_of_its_oxygens_on_Si": 0.38, "share_of_its_oxygens_on_Hf": 0.62}}, "Si_O_Si_bridges": 42, "oxygens_on_one_Si": 12, "O_O_bonds": 0}, "structure_from_the_learned_potentials": {"cell_angstrom": [10.5, 10.5, 29.0], "elements": "Si Si Si O O Si O Si O O O O O Si O Si O Si O O O Si O O Si O O O O O Si Si Si O Si Si O Si O O O O Si O Si O O O O O Si Si O O O Si Si O O O Si O O Si O O O O O O O O Hf O O O Hf O O O O O O O O O O O Hf Hf O O O O Hf O Hf Hf Hf Hf Hf O O O O Hf O Hf O Hf Hf O O O O Hf O O Hf O Hf Hf Hf O O Hf Hf O Hf Hf O O O O Hf O O O O O O O O O O O Ge Pm O O O O O Ge Ge O Pm Pm O O O O O Ge O Pm", "tags": "1000001001111010101000100000111111001100000110100011111111101111011010001222122122122221111112211121212112121222112111222112211122122121112212211111111111111111111111", "positions_angstrom": [[4.562, 6.659, 11.69], [4.351, 6.326, 8.68], [2.448, 8.462, 7.831], [2.838, 4.144, 5.991], [7.627, 9.33, 5.133], [5.653, 1.527, 7.58], [5.163, 0.75, 8.896], [7.677, 0.293, 5.827], [6.146, 0.677, 6.261], [3.543, 5.907, 12.704], [1.925, 8.682, 17.882], [3.959, 6.24, 10.231], [7.436, 10.064, 11.53], [7.079, 5.138, 5.933], [10.337, 0.174, 11.562], [1.261, 4.443, 6.24], [1.72, 4.133, 10.363], [0.442, 7.311, 6.181], [8.395, 7.657, 12.248], [1.574, 8.473, 6.447], [0.241, 3.421, 5.439], [9.214, 2.897, 5.756], [7.4, 2.918, 11.102], [8.537, 1.519, 5.097], [8.112, 7.9, 5.763], [5.745, 7.101, 8.521], [7.882, 7.853, 7.384], [10.353, 6.924, 7.632], [9.656, 3.795, 9.846], [1.031, 0.166, 9.182], [0.107, 7.54, 9.132], [10.145, 10.356, 9.976], [7.736, 6.414, 11.445], [0.241, 6.136, 9.983], [7.291, 6.694, 8.373], [4.309, 4.074, 6.669], [6.43, 8.821, 13.567], [5.658, 8.45, 14.916], [3.362, 9.729, 8.179], [4.557, 2.524, 6.982], [8.149, 4.062, 5.372], [8.451, 0.153, 7.245], [8.473, 1.536, 8.114], [9.714, 8.789, 9.692], [2.677, 0.235, 9.331], [7.405, 5.312, 7.525], [1.575, 8.174, 9.147], [3.285, 7.091, 7.745], [7.002, 2.208, 8.183], [9.685, 7.836, 5.329], [7.786, 9.115, 12.752], [8.804, 3.603, 11.258], [7.968, 6.576, 9.825], [4.004, 3.096, 11.337], [9.828, 2.805, 12.278], [0.302, 1.496, 12.385], [2.963, 9.056, 11.984], [9.044, 0.978, 9.523], [4.382, 8.268, 11.81], [4.376, 4.826, 8.104], [2.562, 2.764, 10.645], [6.149, 6.274, 11.746], [2.835, 1.873, 9.329], [0.48, 4.596, 9.385], [0.984, 4.418, 7.86], [3.114, 10.206, 10.809], [8.78, 9.762, 13.857], [9.368, 2.627, 7.354], [0.491, 1.142, 13.963], [7.318, 6.586, 5.199], [1.026, 5.926, 5.603], [5.529, 4.662, 5.744], [9.447, 4.584, 18.454], [3.884, 6.398, 22.081], [6.371, 1.152, 23.84], [3.884, 9.898, 22.083], [4.173, 4.736, 18.087], [6.414, 6.399, 21.883], [1.167, 6.394, 21.904], [4.892, 9.594, 18.355], [6.37, 4.65, 23.837], [3.572, 1.145, 23.901], [3.054, 3.283, 18.989], [8.811, 8.146, 23.903], [1.126, 4.645, 23.86], [6.371, 8.155, 23.833], [9.141, 2.892, 22.089], [5.371, 4.65, 20.205], [6.419, 9.736, 19.691], [3.753, 7.928, 18.674], [4.952, 9.867, 15.416], [2.469, 8.31, 20.183], [3.34, 6.75, 16.873], [6.413, 9.905, 21.879], [2.423, 6.396, 23.484], [8.477, 2.681, 18.656], [1.226, 6.608, 19.861], [10.036, 10.314, 15.176], [10.258, 1.143, 22.384], [6.617, 3.05, 19.743], [7.664, 9.897, 23.468], [9.204, 1.36, 16.186], [1.168, 9.897, 21.903], [5.634, 6.528, 18.258], [5.2, 8.015, 20.301], [2.423, 2.894, 23.483], [4.566, 1.444, 13.341], [10.256, 4.643, 22.386], [7.69, 8.18, 19.607], [7.664, 6.396, 23.47], [2.423, 9.896, 23.484], [9.14, 9.894, 22.087], [10.278, 10.394, 17.965], [5.078, 4.168, 13.946], [6.416, 2.895, 21.881], [1.322, 2.641, 19.715], [0.402, 3.175, 17.946], [5.566, 1.233, 20.155], [7.664, 2.893, 23.47], [3.571, 8.146, 23.9], [5.002, 4.648, 22.364], [3.82, 5.508, 14.932], [6.783, 6.508, 19.931], [1.168, 2.89, 21.901], [3.886, 2.897, 22.085], [1.372, 7.242, 16.534], [0.991, 9.824, 19.602], [2.9, 1.178, 15.71], [5.001, 8.15, 22.362], [5.004, 1.148, 22.364], [10.428, 8.12, 20.247], [1.127, 8.147, 23.861], [8.81, 4.643, 23.901], [0.207, 4.666, 20.167], [10.257, 8.146, 22.386], [5.461, 5.164, 16.204], [3.157, 4.097, 16.427], [0.36, 6.158, 17.944], [1.128, 1.147, 23.861], [8.814, 1.142, 23.902], [5.572, 3.155, 18.082], [9.141, 6.395, 22.091], [3.57, 4.647, 23.899], [2.321, 0.852, 19.298], [7.953, 4.837, 19.814], [1.716, 1.922, 11.73], [4.002, 3.147, 13.137], [4.146, 1.272, 17.952], [3.055, 5.996, 19.282], [8.655, 5.13, 11.894], [2.865, 9.796, 13.434], [1.66, 5.998, 14.888], [2.426, 3.676, 13.726], [8.963, 1.082, 17.933], [6.646, 6.285, 16.754], [7.477, 0.3, 18.386], [1.235, 6.012, 12.588], [1.35, 2.974, 15.707], [4.589, 7.327, 14.595], [6.745, 7.875, 16.015], [8.183, 5.614, 17.184], [1.713, 8.055, 11.929], [0.449, 8.628, 15.473], [3.79, 0.316, 14.488], [10.485, 1.129, 20.287], [5.994, 1.163, 10.959]]}, "structure_after_r2SCAN": {"cell_angstrom": [10.5, 10.5, 29.0], "elements": "Si Si Si O O Si O Si O O O O O Si O Si O Si O O O Si O O Si O O O O O Si Si Si O Si Si O Si O O O O Si O Si O O O O O Si Si O O O Si Si O O O Si O O Si O O O O O O O O Hf O O O Hf O O O O O O O O O O O Hf Hf O O O O Hf O Hf Hf Hf Hf Hf O O O O Hf O Hf O Hf Hf O O O O Hf O O Hf O Hf Hf Hf O O Hf Hf O Hf Hf O O O O Hf O O O O O O O O O O O Ge Pm O O O O O Ge Ge O Pm Pm O O O O O Ge O Pm", "tags": "1000001001111010101000100000111111001100000110100011111111101111011010001222122122122221111112211121212112121222112111222112211122122121112212211111111111111111111111", "positions_angstrom": [[4.617, 6.673, 11.657], [4.351, 6.326, 8.68], [2.448, 8.462, 7.831], [2.838, 4.144, 5.991], [7.627, 9.33, 5.133], [5.653, 1.527, 7.58], [5.174, 0.764, 8.911], [7.677, 0.293, 5.827], [6.146, 0.677, 6.261], [3.629, 5.858, 12.646], [2.124, 8.715, 17.735], [3.964, 6.246, 10.223], [7.529, 10.128, 11.405], [7.079, 5.138, 5.933], [10.392, 0.185, 11.546], [1.261, 4.443, 6.24], [1.805, 4.171, 10.346], [0.442, 7.311, 6.181], [8.403, 7.689, 12.194], [1.574, 8.473, 6.447], [0.241, 3.421, 5.439], [9.214, 2.897, 5.756], [7.433, 2.895, 11.062], [8.537, 1.519, 5.097], [8.112, 7.9, 5.763], [5.745, 7.101, 8.521], [7.882, 7.853, 7.384], [10.353, 6.924, 7.632], [9.723, 3.777, 9.874], [1.044, 0.158, 9.152], [0.113, 7.536, 9.138], [10.167, 10.364, 9.966], [7.778, 6.42, 11.42], [0.274, 6.135, 9.994], [7.291, 6.694, 8.373], [4.309, 4.074, 6.669], [6.488, 9.004, 13.446], [5.817, 8.446, 14.785], [3.362, 9.729, 8.179], [4.557, 2.524, 6.982], [8.149, 4.062, 5.372], [8.451, 0.153, 7.245], [8.473, 1.536, 8.114], [9.732, 8.794, 9.692], [2.686, 0.239, 9.322], [7.405, 5.312, 7.525], [1.584, 8.163, 9.146], [3.285, 7.091, 7.745], [7.002, 2.208, 8.183], [9.685, 7.836, 5.329], [7.869, 9.193, 12.644], [8.83, 3.588, 11.264], [8.012, 6.573, 9.8], [4.076, 3.026, 11.276], [9.834, 2.782, 12.294], [0.356, 1.508, 12.367], [3.0, 9.055, 11.972], [9.088, 0.999, 9.502], [4.421, 8.276, 11.762], [4.376, 4.826, 8.104], [2.612, 2.766, 10.599], [6.19, 6.275, 11.695], [2.828, 1.878, 9.275], [0.522, 4.601, 9.397], [0.984, 4.418, 7.86], [3.108, 10.217, 10.806], [8.887, 9.803, 13.75], [9.368, 2.627, 7.354], [0.631, 1.155, 13.934], [7.318, 6.586, 5.199], [1.026, 5.926, 5.603], [5.529, 4.662, 5.744], [9.697, 4.644, 18.289], [4.16, 6.46, 21.919], [6.648, 1.214, 23.678], [4.161, 9.96, 21.921], [4.415, 4.762, 17.956], [6.69, 6.46, 21.721], [1.443, 6.456, 21.742], [5.111, 9.692, 18.222], [6.647, 4.712, 23.676], [3.848, 1.206, 23.739], [3.316, 3.313, 18.885], [9.088, 8.208, 23.742], [1.402, 4.707, 23.698], [6.648, 8.217, 23.671], [9.417, 2.953, 21.927], [5.628, 4.716, 20.034], [6.653, 9.796, 19.538], [3.99, 8.002, 18.478], [5.051, 9.787, 15.384], [2.732, 8.378, 20.009], [3.544, 6.846, 16.673], [6.69, 9.967, 21.717], [2.699, 6.457, 23.322], [8.731, 2.739, 18.562], [1.488, 6.672, 19.704], [10.118, 10.332, 15.11], [10.535, 1.205, 22.222], [6.867, 3.118, 19.586], [7.94, 9.958, 23.306], [9.374, 1.466, 16.065], [1.444, 9.958, 21.741], [5.888, 6.579, 18.072], [5.45, 8.065, 20.127], [2.699, 2.956, 23.322], [4.693, 1.392, 13.258], [10.532, 4.705, 22.224], [7.932, 8.249, 19.434], [7.94, 6.458, 23.309], [2.699, 9.957, 23.322], [9.417, 9.956, 21.925], [10.504, 10.463, 17.779], [5.191, 4.122, 13.852], [6.692, 2.956, 21.719], [1.561, 2.7, 19.563], [0.648, 3.221, 17.773], [5.796, 1.3, 19.992], [7.94, 2.954, 23.308], [3.848, 8.207, 23.738], [5.279, 4.71, 22.202], [3.97, 5.521, 14.83], [7.022, 6.584, 19.759], [1.444, 2.952, 21.74], [4.163, 2.959, 21.923], [1.55, 7.291, 16.381], [1.237, 9.875, 19.42], [3.162, 1.202, 15.701], [5.278, 8.211, 22.2], [5.28, 1.21, 22.202], [10.693, 8.183, 20.086], [1.403, 8.209, 23.699], [9.086, 4.704, 23.74], [0.467, 4.707, 20.002], [10.533, 8.208, 22.224], [5.648, 5.174, 16.065], [3.306, 4.153, 16.343], [0.577, 6.216, 17.811], [1.404, 1.209, 23.699], [9.09, 1.204, 23.74], [5.814, 3.176, 17.931], [9.418, 6.457, 21.93], [3.846, 4.709, 23.737], [2.551, 0.909, 19.101], [8.202, 4.919, 19.63], [1.741, 1.958, 11.676], [4.098, 3.098, 13.08], [4.4, 1.341, 17.911], [3.309, 6.069, 19.102], [8.666, 5.121, 11.882], [2.945, 9.789, 13.433], [1.811, 6.047, 14.74], [2.523, 3.631, 13.668], [9.193, 1.162, 17.803], [6.874, 6.278, 16.566], [7.718, 0.359, 18.249], [1.414, 5.97, 12.514], [1.608, 2.876, 15.654], [4.828, 7.275, 14.391], [6.965, 7.862, 15.809], [8.418, 5.596, 16.96], [1.774, 8.03, 11.934], [0.558, 8.667, 15.388], [3.95, 0.276, 14.446], [10.735, 1.181, 20.116], [6.052, 1.185, 10.929]]}, "notes_on_the_results": {"known_limit": "Where our DFT code holds a lanthanide's 4f shell in the core, it uses pslibrary's PAW files with an added f projector. That projector was set by agreement with VASP, so a repeat in VASP isn't wholly independent. "}, "run_times": ["melt and quench of 2 cells with the learned potential PET-MAD, 64 runs (166 atoms): 2,229 to 7,440 s each on 4 vCPUs (AMD EPYC, Intel Xeon).", "r²SCAN relaxation in our DFT code, 127 runs (166 atoms): 146 to 2,264 s each on 16 vCPUs (AMD EPYC, Intel Xeon).", "HSE06 single point in our DFT code, 4 runs (166 atoms): 524 to 1,050 s each on 16 vCPUs (AMD EPYC, Intel Xeon)."]}